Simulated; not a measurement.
{"formula": "AcSF", "space_group": "P4/nmm", "property": "point defect", "of": {"defect": "Br on S's site"}, "method": {"name": "r²SCAN supercell at one k-point, searched from several starting structures in PBEsol, corrected for its size, and set against HSE06's band edges", "program": "VASP 6.6.1, with our DFT code for the band edges and the permittivity, and pydefect 0.10.1 for the correction", "known_error": "Twenty donors' levels were 0.15 eV from measured ones on average, but the seven deeper than 0.1 eV were 0.4 off and the worst 1.4; formation energies were 0.5 eV off for Schottky and Frenkel pairs, nearly all in halides, and a like calculation of neutral oxygen vacancies was 0.8 eV off."}, "notes": ["Charges from +1 to −1 were calculated, in a supercell of 48 atoms whose images lie 11.0 Å apart. There, at one mean-value k-point, away from Γ, VASP relaxed ten defect structures with PBEsol, and then, with r²SCAN, the best at each charge that the defect held. A relaxation stops, often at its first step in the second functional, once it is predicted to gain under 4 meV more in the first or 8 meV in the second, and that gain is counted. One that runs out of steps may have up to 50 meV left. The size correction (after Kumagai and Oba) uses a static permittivity of 15.4 to 15.9 by axis.", "Br₂ and F₂ are taken as no richer than at 1000 K and 1 bar, and all else is at 0 K.", "The remaining notes are on the crystal's structure and ground state.", "The gap in r²SCAN is typically 20 to 30% too narrow, by our tests."], "caution": "Some of these results are doubtful; see the notes after them.", "values": {"host_band_gap_eV": 2.92, "stable_charges": [1, 0], "transition_levels": [{"charges": "+1/0", "above_valence_band_eV": 2.89, "below_conduction_band_eV": 0.02, "kind": "shallow donor"}], "formation_energy_with_fermi_level_at_valence_band_top_eV": {"+1": -3.04, "0": -0.14}, "formation_energy_with_fermi_level_in_mid_gap_eV": -1.58, "growth_for_these_energies": {"favours_the_defect": "most", "chemical_potentials_from_elements_at_0_K_eV": {"Br": -3.01, "S": -4.02}, "in_equilibrium_with": ["solid AcS (structure by analogy)", "solid AcBrF₂ from our own calculations"]}}, "structure": {"origin_choice": 2, "cell": {"a": 4.218, "c": 7.1}, "sites": [["Ac", "2c", 0.25, 0.25, 0.2299], ["S", "2c", 0.25, 0.25, 0.6566], ["F", "2a", 0.75, 0.25, 0]], "relaxed_in": "r²SCAN", "starting_structure": "a guess, made by putting other elements into another crystal's structure, and relaxing or resizing it with learned potentials"}, "ground_state": {"method": "r²SCAN", "program": "our DFT code", "energy_above_hull_meV_per_atom": 0, "magnetic_order": "none"}, "notes_on_the_results": {"notes": ["Its formation energy is below zero at every Fermi level, so either the crystal takes up this defect in bulk, or a competing phase that would limit it isn't listed.", "Aligned by the mean electrostatic potential, HSE06's valence-band top lies 0.46 eV below r²SCAN's, and its conduction-band bottom 0.05 eV above r²SCAN's, whose gap is 2.41 eV with the supercell's settings. These values leave out spin–orbit coupling, which narrows the ground state's gap by 0.07 eV. Unless it is said below, a deep level stays put while those edges move, so its depth changes by that edge's shift.", "The level (+1/0) is shallow: no deeper state of its electron was found by a search that began in PBEsol, and a hydrogen-like model with a calculated band mass of 0.43 free-electron masses binds it by roughly 0.024 eV.", "At a charge of +1, it has 5 Ac at 3.16 to 3.22 Å, 4 F at 3.21 Å and 4 S at 3.64 Å, where S had 5 Ac at 3.03 to 3.09 Å, 4 F at 3.22 Å and 4 S at 3.72 Å.", "At a charge of −1 the extra electrons spread widely from each of the search's usual starting structures that settled in PBEsol, whose conduction band lies too low. So four distorted starting structures were relaxed again at a k-point where that band lies 0.68 eV higher. None gave a settled structure with those electrons localised in the gap. A DX centre isn't ruled out.", "Only the nearest neighbours are listed, so longer bonds may be left out. HSE06 often makes so wide a gap too narrow, by a few tenths of an eV or, in the widest, by over 2 eV, so levels may lie further from one edge or both than is given, and one just inside the true gap may be missed. The edges' error also passes into the formation energies of charged states, and of those with a shallow or localised carrier."]}, "run_times": {"this_property": ["Our DFT code, r²SCAN single point (6 atoms, 64 k-points): 4 s on 4 vCPUs (Intel Xeon).", "Our DFT code, HSE06 single point with band energies (6 atoms, 64 k-points, bands at 1 k-point): 24 s on 16 vCPUs (AMD EPYC).", "Our DFT code, r²SCAN single point with band energies (6 atoms, 144 k-points, bands at 4 k-points): 7 s on 4 vCPUs (Intel Xeon).", "Our DFT code, r²SCAN DFPT Γ-point phonons, permittivity and Born charges with their ground state (6 atoms, 128 k-points, 128-point k-mesh for the field's response in a reduced basis, 864-point k-mesh for the sum of the electric susceptibility): 65 s on 16 vCPUs (Intel Xeon).", "pydefect, finite-size charge corrections, 9 runs: 2 to 3 s each on 4 vCPUs (AMD EPYC), summing to 19 s.", "Its runs, timed or not, include those on the perfect crystal, and any on an element, but not those behind its hull of competing phases."]}}